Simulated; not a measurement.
{"series": "Wet etching by peracetic acid, as an oxidant, with 3 further water molecules: Si–Si bonds of a centre with F in cages cut from silicon", "what_changes": "the site", "about": "These values are gathered from the members' own records, and the series may have further members that aren't given here. A pair of members is compared in the methods that have both. The methods disagree on it if two put it in opposite orders, each by more than any stated margin, and it's otherwise too close to tell if one is within that margin. Signs are counted likewise. A percentage is null where the mean size is within the margin. Agreement between methods doesn't show that they're right.", "quantities": [{"quantity": "the free-energy barrier at 25 °C, in kJ/mol, as the largest rise from the separate reactants, their complex or an intermediate", "methods_and_checks": ["Each cluster is a free molecule, whose name gives the bond that breaks after a dash, or as atoms 1 and 2 of its SMILES, and one step's rate isn't a film's etch rate. The functionals' values are def2-TZVPD single points by PySCF 2.15.1, in SMD water unless another continuum is named, on B3LYP-D4's structures, which a learned potential proposed, and with B3LYP-D4's vibrations. Any CCSD(T) is Psi4 1.11's DLPNO, with MP2's correction to the basis limit and ωB97M-V's solvation. The separate reactants are the cluster alone, and the etchant with its waters, each at 1 mol/L but for water, which is pure. Every method's barrier is along the path whose top is the lowest found by ωB97M-V, though it may start from a minimum beside that path, and every method's highest free energy is on that same path, which needn't be the lowest by the other methods. These calculations missed their check against measurements. ωB97M-V's barriers are 13 kJ/mol (17%) off on average for molecules in water, and order 49 of 53 clearly different pairs rightly, but its differences are about as far off as the measured ones are large. Against films' etch rates it's 27 kJ/mol (30%) off for Si, Ge and their compounds, and 44 (54%) too low for metals' oxides. It orders only 24 of 35 clear pairs of films rightly, and wrongly makes nitride faster than silica in dilute HF, and Ge slower than Si in H₂O₂.", "In our oxidations by peroxides, ωB97M-V is on average 14 kJ/mol (about 12% of the barrier) above CCSD(T) at 100 highest saddles whose O–O is over 1.7 Å, by up to 49, but on average level with it at 292 shorter ones. So a barrier with a long O–O is probably too high, and its choice between two mechanisms with unlike O–O lengths is unreliable.", "The products' complex is the lowest oxidised form that was found, which may lie further steps beyond the last saddle."], "members": [{"member": "SiF–Si at a corner of a ten-atom cage cut from silicon and capped with H, as on a (111) face", "note": "Oxidation in several steps.", "ωB97M-V": 85.5, "PBE0-D3(BJ)": 74.7, "r²SCAN-D4": 62.8, "LC-ωPBE-D3(BJ)": 104.0, "ωB97M-V in C-PCM": 107.7}, {"member": "SiF₂–Si on an edge of a ten-atom cage cut from silicon and capped with H, as on a (100) face", "note": "Oxidation in several steps.", "ωB97M-V": 50.5, "PBE0-D3(BJ)": 45.8, "r²SCAN-D4": 30.1, "LC-ωPBE-D3(BJ)": 68.0, "ωB97M-V in C-PCM": 71.5}, {"member": "SiF–Si across the dimer of a nine-atom cage cut from Si(100) and capped with H", "note": "Oxidation in several steps.", "ωB97M-V": 69.9, "PBE0-D3(BJ)": 66.6, "r²SCAN-D4": 57.7, "LC-ωPBE-D3(BJ)": 83.9, "ωB97M-V in C-PCM": 85.4}, {"member": "SiF–Si under the dimer of a nine-atom cage cut from Si(100) and capped with H", "note": "Oxidation in several steps.", "ωB97M-V": 74.1, "PBE0-D3(BJ)": 67.7, "r²SCAN-D4": 58.6, "LC-ωPBE-D3(BJ)": 86.4, "ωB97M-V in C-PCM": 90.0}], "agreement": {"margin": 4.0, "all methods": {"on_each_member's_sign": {"agree": 4, "disagree": 0}, "on_each_pair's_order": {"agree": 5, "disagree": 0, "too_close_to_tell": 1}}, "PBE0-D3(BJ) against ωB97M-V": {"on_each_member's_sign": {"agree": 4, "disagree": 0}, "on_each_pair's_order": {"agree": 5, "disagree": 0, "too_close_to_tell": 1}, "mean_difference": -6.3, "mean_absolute_difference_as_percent_of_the_mean_size": 9.0, "mean_absolute_difference_in_changes_between_members_as_percent_of_their_mean_size": 22.2}, "r²SCAN-D4 against ωB97M-V": {"on_each_member's_sign": {"agree": 4, "disagree": 0}, "on_each_pair's_order": {"agree": 5, "disagree": 0, "too_close_to_tell": 1}, "mean_difference": -17.7, "mean_absolute_difference_as_percent_of_the_mean_size": 25.3, "mean_absolute_difference_in_changes_between_members_as_percent_of_their_mean_size": 33.3}, "LC-ωPBE-D3(BJ) against ωB97M-V": {"on_each_member's_sign": {"agree": 4, "disagree": 0}, "on_each_pair's_order": {"agree": 5, "disagree": 0, "too_close_to_tell": 1}, "mean_difference": 15.6, "mean_absolute_difference_as_percent_of_the_mean_size": 22.3, "mean_absolute_difference_in_changes_between_members_as_percent_of_their_mean_size": 20.2}, "ωB97M-V in C-PCM against ωB97M-V": {"on_each_member's_sign": {"agree": 4, "disagree": 0}, "on_each_pair's_order": {"agree": 6, "disagree": 0}, "mean_difference": 18.7, "mean_absolute_difference_as_percent_of_the_mean_size": 26.6, "mean_absolute_difference_in_changes_between_members_as_percent_of_their_mean_size": 23.1}}}, {"quantity": "the path's highest free energy above the separate reactants at 25 °C, in kJ/mol", "methods_and_checks": ["Each cluster is a free molecule, whose name gives the bond that breaks after a dash, or as atoms 1 and 2 of its SMILES, and one step's rate isn't a film's etch rate. The functionals' values are def2-TZVPD single points by PySCF 2.15.1, in SMD water unless another continuum is named, on B3LYP-D4's structures, which a learned potential proposed, and with B3LYP-D4's vibrations. Any CCSD(T) is Psi4 1.11's DLPNO, with MP2's correction to the basis limit and ωB97M-V's solvation. The separate reactants are the cluster alone, and the etchant with its waters, each at 1 mol/L but for water, which is pure. Every method's barrier is along the path whose top is the lowest found by ωB97M-V, though it may start from a minimum beside that path, and every method's highest free energy is on that same path, which needn't be the lowest by the other methods. These calculations missed their check against measurements. ωB97M-V's barriers are 13 kJ/mol (17%) off on average for molecules in water, and order 49 of 53 clearly different pairs rightly, but its differences are about as far off as the measured ones are large. Against films' etch rates it's 27 kJ/mol (30%) off for Si, Ge and their compounds, and 44 (54%) too low for metals' oxides. It orders only 24 of 35 clear pairs of films rightly, and wrongly makes nitride faster than silica in dilute HF, and Ge slower than Si in H₂O₂.", "In our oxidations by peroxides, ωB97M-V is on average 14 kJ/mol (about 12% of the barrier) above CCSD(T) at 100 highest saddles whose O–O is over 1.7 Å, by up to 49, but on average level with it at 292 shorter ones. So a barrier with a long O–O is probably too high, and its choice between two mechanisms with unlike O–O lengths is unreliable.", "The products' complex is the lowest oxidised form that was found, which may lie further steps beyond the last saddle."], "members": [{"member": "SiF–Si at a corner of a ten-atom cage cut from silicon and capped with H, as on a (111) face", "ωB97M-V": 85.5, "PBE0-D3(BJ)": 74.7, "r²SCAN-D4": 62.8, "LC-ωPBE-D3(BJ)": 104.0, "ωB97M-V in C-PCM": 107.7}, {"member": "SiF₂–Si on an edge of a ten-atom cage cut from silicon and capped with H, as on a (100) face", "ωB97M-V": 50.5, "PBE0-D3(BJ)": 45.8, "r²SCAN-D4": 30.1, "LC-ωPBE-D3(BJ)": 68.0, "ωB97M-V in C-PCM": 71.5}, {"member": "SiF–Si across the dimer of a nine-atom cage cut from Si(100) and capped with H", "ωB97M-V": 69.9, "PBE0-D3(BJ)": 66.6, "r²SCAN-D4": 57.7, "LC-ωPBE-D3(BJ)": 83.9, "ωB97M-V in C-PCM": 85.4}, {"member": "SiF–Si under the dimer of a nine-atom cage cut from Si(100) and capped with H", "ωB97M-V": 74.1, "PBE0-D3(BJ)": 67.7, "r²SCAN-D4": 58.6, "LC-ωPBE-D3(BJ)": 86.4, "ωB97M-V in C-PCM": 90.0}], "agreement": {"margin": 4.0, "all methods": {"on_each_member's_sign": {"agree": 4, "disagree": 0}, "on_each_pair's_order": {"agree": 5, "disagree": 0, "too_close_to_tell": 1}}, "PBE0-D3(BJ) against ωB97M-V": {"on_each_member's_sign": {"agree": 4, "disagree": 0}, "on_each_pair's_order": {"agree": 5, "disagree": 0, "too_close_to_tell": 1}, "mean_difference": -6.3, "mean_absolute_difference_as_percent_of_the_mean_size": 9.0, "mean_absolute_difference_in_changes_between_members_as_percent_of_their_mean_size": 22.2}, "r²SCAN-D4 against ωB97M-V": {"on_each_member's_sign": {"agree": 4, "disagree": 0}, "on_each_pair's_order": {"agree": 5, "disagree": 0, "too_close_to_tell": 1}, "mean_difference": -17.7, "mean_absolute_difference_as_percent_of_the_mean_size": 25.3, "mean_absolute_difference_in_changes_between_members_as_percent_of_their_mean_size": 33.3}, "LC-ωPBE-D3(BJ) against ωB97M-V": {"on_each_member's_sign": {"agree": 4, "disagree": 0}, "on_each_pair's_order": {"agree": 5, "disagree": 0, "too_close_to_tell": 1}, "mean_difference": 15.6, "mean_absolute_difference_as_percent_of_the_mean_size": 22.3, "mean_absolute_difference_in_changes_between_members_as_percent_of_their_mean_size": 20.2}, "ωB97M-V in C-PCM against ωB97M-V": {"on_each_member's_sign": {"agree": 4, "disagree": 0}, "on_each_pair's_order": {"agree": 6, "disagree": 0}, "mean_difference": 18.7, "mean_absolute_difference_as_percent_of_the_mean_size": 26.6, "mean_absolute_difference_in_changes_between_members_as_percent_of_their_mean_size": 23.1}}}, {"quantity": "the free energy of the whole reaction with the neutral reagent, between separate molecules with no explicit water at 25 °C, in kJ/mol", "methods_and_checks": ["Each cluster is a free molecule, whose name gives the bond that breaks after a dash, or as atoms 1 and 2 of its SMILES, and one step's rate isn't a film's etch rate. The functionals' values are def2-TZVPD single points by PySCF 2.15.1, in SMD water unless another continuum is named, on B3LYP-D4's structures, which a learned potential proposed, and with B3LYP-D4's vibrations. Any CCSD(T) is Psi4 1.11's DLPNO, with MP2's correction to the basis limit and ωB97M-V's solvation. The separate reactants are the cluster alone, and the etchant with its waters, each at 1 mol/L but for water, which is pure.", "Against eight measured equilibria, ωB97M-V's net reactions are 28 kJ/mol (109%) too favourable for the four in which HF replaces a borate's OH, and 6 (47%) off on average for the rest."], "members": [{"member": "SiF–Si at a corner of a ten-atom cage cut from silicon and capped with H, as on a (111) face", "ωB97M-V": -502.9, "PBE0-D3(BJ)": -474.5, "r²SCAN-D4": -482.7, "LC-ωPBE-D3(BJ)": -492.8, "CCSD(T)": -506.5, "ωB97M-V in C-PCM": -503.2}, {"member": "SiF₂–Si on an edge of a ten-atom cage cut from silicon and capped with H, as on a (100) face", "ωB97M-V": -522.3, "PBE0-D3(BJ)": -494.5, "r²SCAN-D4": -503.0, "LC-ωPBE-D3(BJ)": -512.7, "CCSD(T)": -526.9, "ωB97M-V in C-PCM": -522.6}, {"member": "SiF–Si across the dimer of a nine-atom cage cut from Si(100) and capped with H", "ωB97M-V": -509.9, "PBE0-D3(BJ)": -482.2, "r²SCAN-D4": -490.9, "LC-ωPBE-D3(BJ)": -503.0, "CCSD(T)": -513.3, "ωB97M-V in C-PCM": -510.0}, {"member": "SiF–Si under the dimer of a nine-atom cage cut from Si(100) and capped with H", "ωB97M-V": -511.3, "PBE0-D3(BJ)": -483.0, "r²SCAN-D4": -491.6, "LC-ωPBE-D3(BJ)": -503.0, "CCSD(T)": -514.6, "ωB97M-V in C-PCM": -511.4}], "agreement": {"margin": 4.0, "all methods": {"on_each_member's_sign": {"agree": 4, "disagree": 0}, "on_each_pair's_order": {"agree": 5, "disagree": 0, "too_close_to_tell": 1}}, "PBE0-D3(BJ) against ωB97M-V": {"on_each_member's_sign": {"agree": 4, "disagree": 0}, "on_each_pair's_order": {"agree": 5, "disagree": 0, "too_close_to_tell": 1}, "mean_difference": 28.0, "mean_absolute_difference_as_percent_of_the_mean_size": 5.5, "mean_absolute_difference_in_changes_between_members_as_percent_of_their_mean_size": 4.4}, "r²SCAN-D4 against ωB97M-V": {"on_each_member's_sign": {"agree": 4, "disagree": 0}, "on_each_pair's_order": {"agree": 5, "disagree": 0, "too_close_to_tell": 1}, "mean_difference": 19.5, "mean_absolute_difference_as_percent_of_the_mean_size": 3.8, "mean_absolute_difference_in_changes_between_members_as_percent_of_their_mean_size": 6.7}, "LC-ωPBE-D3(BJ) against ωB97M-V": {"on_each_member's_sign": {"agree": 4, "disagree": 0}, "on_each_pair's_order": {"agree": 5, "disagree": 0, "too_close_to_tell": 1}, "mean_difference": 8.72, "mean_absolute_difference_as_percent_of_the_mean_size": 1.7, "mean_absolute_difference_in_changes_between_members_as_percent_of_their_mean_size": 18.3}, "CCSD(T) against ωB97M-V": {"on_each_member's_sign": {"agree": 4, "disagree": 0}, "on_each_pair's_order": {"agree": 5, "disagree": 0, "too_close_to_tell": 1}, "mean_difference": -3.73, "mean_absolute_difference_as_percent_of_the_mean_size": 0.7, "mean_absolute_difference_in_changes_between_members_as_percent_of_their_mean_size": 6.9}, "ωB97M-V in C-PCM against ωB97M-V": {"on_each_member's_sign": {"agree": 4, "disagree": 0}, "on_each_pair's_order": {"agree": 5, "disagree": 0, "too_close_to_tell": 1}, "mean_difference": -0.2, "mean_absolute_difference_as_percent_of_the_mean_size": 0.0, "mean_absolute_difference_in_changes_between_members_as_percent_of_their_mean_size": 1.3}}}]}